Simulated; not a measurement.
{"formula": "La3NpO6Cl3", "space_group": "P6_3/m", "property": "refractive index and optical absorption", "method": {"name": "r²SCAN by independent particles, moved to HSE06's gap, without excitons, local fields, phonons or spin–orbit coupling", "program": "dft", "known_error": "We have no test on magnets, and in our tests on 54 other crystals with direct gaps over 1.2 eV, it missed the refractive index measured below the gap by 3% on average."}, "notes": ["Spin–orbit coupling, which is left out, splits a partly filled f shell, and may change the gap and this spectrum markedly.", "The onsets share the error of HSE06's gap. We have no test on such magnets, and in our tests on four magnetic dioxides of actinides HSE06 missed the measured gap by 0.3 eV on average.", "The remaining notes are on the crystal's structure and ground state.", "A partly filled 5f shell has several states in r²SCAN, and a calculation can end in one that is up to 0.1 eV per atom above the lowest, with another gap and another ranking of the magnetic orders.", "The ground state's moments on neptunium are the spins alone, without the orbital moments that spin–orbit coupling brings. The real moments on neptunium, and their order, may be quite different, or they may vanish.", "r²SCAN puts the filled 5f levels of neptunium too high and the empty ones too low, so the real gap may be much wider than r²SCAN's, as it was by 1.5 to 2 eV in our tests of three dioxides.", "r²SCAN can choose the wrong magnetic order, or give one to a crystal that really has none."], "caution": "Some of these results are doubtful; see the notes after them.", "structure": {"cell": {"a": 9.546, "c": 5.602}, "sites": [["La", "6h", 0.4036, 0.0899, 0.25], ["Np", "2c", "1/3", "2/3", 0.25], ["O", "12i", 0.1547, 0.5196, 0.0089], ["Cl", "6h", 0.0542, 0.809, 0.25]], "relaxed_in": "r²SCAN", "starting_structure": "a guess, made by putting other elements into another crystal's structure, and relaxing or resizing it with learned potentials"}, "values": {"refractive_index_at_long_wavelengths": 2.08, "electronic_permittivity": 4.33, "refractive_index_at_589_nm": 2.13, "refractive_index_at_589_nm_by_polarisation": {"across c": 2.11, "along c": 2.18}, "birefringence_at_long_wavelengths": 0.059, "birefringence_at_589_nm": 0.071, "abbe_number": 26, "onset_of_direct_absorption_at_1_per_μm_eV": 3.19, "onset_above_band_gap_eV": 0.05, "onset_of_direct_absorption_at_10_per_μm_eV": 4.65, "direct_absorption_at_589_nm_per_μm": 0, "efficiency_of_an_ideal_solar_cell_0.5_μm_thick_by_direct_absorption_percent": 1.6}, "ground_state": {"method": "r²SCAN", "program": "dft", "energy_above_hull_meV_per_atom": 0, "magnetic_order": "antiferromagnetic", "kind_of_order_is_decided_in_this_method": false}, "notes_on_the_results": {"notes": ["Every transition is moved up by 1.77 eV, which makes the least direct gap 3.19 eV, as in HSE06. The band gap in HSE06 is 3.14 eV, and without phonons nothing is absorbed between the two.", "The transition across r²SCAN's least direct gap, at H, is weak: its Kane energy 2|p|²/m is 0.07 eV, as a mean over polarisations (0.00 across c and 0.21 along c). The first transition at that point whose mean Kane energy is 1 eV or more lies 2.88 eV higher.", "Some polarisation reaches 1 per μm at 3.19 eV, and each has done so by 3.55 eV. But they don't all reach it at once until 4.34 eV. By axis, it is first reached at 3.55 eV across c and 3.19 eV along c.", "Up to 10 eV, the mean ε₂, smoothed by 0.1 eV, has peaks of 4.4 at 5.8 eV and 3.6 at 7.9 eV.", "Sunlight (AM1.5G) offers 1.2 mA/cm² above the band gap of 3.14 eV, of which a film 500 nm thick on a mirror, with no reflection at its front, absorbs 0.6 by direct transitions. With only the radiative loss of a perfect absorber with that gap, a film's efficiency would be 1.6%. That is as uncertain as the absorption near the edge.", "The shift exceeds the gap that it corrects, so the strength of the absorption near the edge is uncertain. Where that absorption is strong, the index is uncertain too, even at long wavelengths. In a magnet one shift for all transitions is crude, and those within an ion's own shell, which colour many such crystals, are missing. With Np, spin–orbit coupling could lower the edge by anything from almost nothing to about 1.2 eV, and no value from this spectrum is corrected for that. If p, d or f levels of Np form a band edge, spin–orbit coupling mixes them, which can brighten a weak or forbidden transition, though not one that parity forbids, and can shrink the spread between polarisations. r²SCAN misplaces the f levels of La and Np, so the transitions from or to them are unreliable.", "The remaining notes are on the crystal's structure and ground state.", "The magnetic order is undecided, since the lowest states are too close to rank with confidence."]}, "run_times": {"this_property": ["HSE06 single point with band energies (26 atoms, 36 k-points, bands at 2 k-points, spin-polarised): 24 min on 16 vCPUs (Intel Xeon).", "HSE06 single point with band energies (26 atoms, 36 k-points, bands at 2 k-points, spin-polarised): 7.5 min on 32 vCPUs (Intel Xeon).", "PBEsol+U single point, 2 runs (26 atoms, 12 k-points, spin-polarised): 74 s to 2.3 min each on 4 vCPUs (Intel Xeon).", "PBEsol+U single point (26 atoms, 12 k-points, spin-polarised): 79 s on 16 vCPUs (Intel Xeon).", "PBEsol+U search for the lowest filling of the orbitals (26 atoms, 12 k-points, spin-polarised, light settings): 2.4 min on 4 vCPUs (Intel Xeon).", "r²SCAN single point with independent-particle optics, 2 runs (26 atoms, 112 k-points, spin-polarised): 3.1 min (1 k-point for the optics, 131 empty bands) and 46 min (185 empty bands, k·p interpolation between the k-points) on 16 vCPUs.", "Together these used 24 vCPU-hours."]}}